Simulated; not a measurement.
{"formula": "GdY2Cu3In3", "space_group": "Amm2", "property": "electric field gradients and quadrupole couplings", "method": {"name": "r²SCAN", "program": "dft", "known_error": "In our tests on 74 crystals, none a known magnet or with a U, 83 quadrupole couplings lay typically 10% from the measured ones, but small ones can be far off, and in four salts with nearly degenerate d orbitals Fe's Mössbauer splittings were mostly 1.6 to 3 times too large."}, "notes": ["The gradients are for atoms at rest. Vzz is the tensor's principal value of largest size. A coupling is the size of eQVzz/h, for the isotope's tabulated quadrupole moment Q (Stone, IAEA, INDC(NDS)-0833, 2021). A site's number counts its element's sites in the structure's order.", "Spin–orbit coupling is left out, which can move the gradients at and beside Gd and In. In our tests it moved some heavy elements' by next to nothing, and Bi's in Bi₂Se₃ by over half.", "The gradient at Gd is less sure than the known error says: in our tests on three metals, Gd's was 0.4 to 1.6 times the measured one.", "The gradients are those of the magnetic state, whose order, uneven filling of the orbitals or slight distortion can give a site a gradient or an asymmetry that the structure's symmetry forbids. Where it makes a site's atoms differ, the largest is given. An NQR line leaves out the hyperfine field of that order, which would split it.", "The remaining notes are on the crystal's structure and ground state.", "r²SCAN can choose the wrong magnetic order in a metal."], "caution": "Some of these results are doubtful; see the notes after them.", "structure": {"cell": {"a": 3.923, "b": 12.924, "c": 7.477}, "sites": [["Gd", "2a", 0, 0, 0], ["Y", "4d", 0, 0.2053, 0.3836], ["Cu", "2a", 0, 0, 0.588], ["Cu", "4e", 0.5, 0.1674, 0.0884], ["In", "2b", 0.5, 0, 0.3358], ["In", "4e", 0.5, 0.127, 0.7146]], "relaxed_in": "r²SCAN", "starting_structure": "a calculated one from the Open Quantum Materials Database"}, "values": {"sites": {"Gd": {"Vzz_1e21_V_per_m2": -4.74, "asymmetry": 0.82, "isotope": "155Gd", "quadrupole_coupling_size_MHz": 146, "highest_NQR_line_MHz": 80.5}, "Y": {"Vzz_1e21_V_per_m2": -2.64, "asymmetry": 0.53}, "Cu1": {"Vzz_1e21_V_per_m2": 1.92, "asymmetry": 0.05, "Vzz_axis": "along a", "isotope": "63Cu", "quadrupole_coupling_size_MHz": 10.2, "highest_NQR_line_MHz": 5.1}, "Cu2": {"Vzz_1e21_V_per_m2": 3.08, "asymmetry": 0.03, "Vzz_axis": "along a", "isotope": "63Cu", "quadrupole_coupling_size_MHz": 16.4, "highest_NQR_line_MHz": 8.19}, "In1": {"Vzz_1e21_V_per_m2": -6.09, "asymmetry": 0.15, "isotope": "115In", "quadrupole_coupling_size_MHz": 114, "highest_NQR_line_MHz": 18.9}, "In2": {"Vzz_1e21_V_per_m2": -6.6, "asymmetry": 0.15, "isotope": "115In", "quadrupole_coupling_size_MHz": 123, "highest_NQR_line_MHz": 20.5}}}, "ground_state": {"method": "r²SCAN", "program": "dft", "energy_above_hull_meV_per_atom": 0, "magnetic_order": "antiferromagnetic"}, "notes_on_the_results": {"notes": ["At Cu1, a coarser mesh of k-points changes the gradient by 15%.", "By Löwdin's projections, Cu1's d orbitals hold 9.71 electrons, and dxy + dx²−y² − (dxz + dyz)/2 − dz² is +0.01, with z along the axis of Vzz; Cu2's d orbitals hold 9.69 electrons, and dxy + dx²−y² − (dxz + dyz)/2 − dz² is 0.00, with z along the axis of Vzz. These counts move charge from anions to cations, so they compare only between sites with like neighbours, and to about 0.03 electron. A positive imbalance makes Vzz more positive, but uneven p orbitals, which aren't counted, often outweigh it.", "At Gd, Y, In1 and In2, a coarser mesh of k-points may change the gradient by up to a quarter, or by 0.04 × 10²¹ V/m² where it is small.", "Where the asymmetry is near 1, Vzz's sign and axis say little."]}, "run_times": {"this_property": ["r²SCAN single point with electric field gradients, 2 runs (18 atoms, spin-polarised): 4.9 min (245 k-points) and 7.7 min (576 k-points) on 16 vCPUs (Intel Xeon).", "r²SCAN single point (18 atoms, 256 k-points, spin-polarised): 2.5 min on 16 vCPUs (AMD EPYC).", "Together these used 4.0 vCPU-hours."]}}